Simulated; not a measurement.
{"formula": "Ca2RuIr3Ge4", "space_group": "P-4m2", "property": "orbital make-up of the electronic states", "method": {"name": "r²SCAN, with Löwdin's projections of the states", "program": "our DFT code", "known_error": "In our tests on 61 crystals, our DFT code and VASP agreed within 0.05 eV on a centre and 1 point on a share nine times in ten, but another choice of orbitals often changes a share by 10 to 60% of itself, and typically moves a centre by 0.1 eV, or by 0.3 for an early metal's d and 0.7 for a metal's p."}, "notes": ["Our DFT code projects the states on free atoms' orbitals, made orthogonal by Löwdin's method, and our own script averages over energy, so counts and shares are approximate.", "A shell's centre is the mean energy of the middle 80% of its filled states, over all its element's atoms, and its marks are the means around their 10% and 90% points. Its count includes its share of the bonds, so a formally empty shell has one too.", "Energies are from the Fermi level, and states are counted down to −12 eV, or −17 for Ge 4s and Ge 4p. A shell may have gaps between its marks, so its centre is a mean and needn't be a level. Weight in a distant band can pull a mark far out, and the centre too.", "Densities of states are of both spins, and are converged to about 5%, except beside narrow peaks and in dips. Those at the Fermi level are averaged over about 0.1 eV, so beside a steep edge they take in its tail.", "The rest of the states lies in shells that aren't named, such as most elements' outer s, or in no orbital, as between the atoms. Most metals' empty p shells aren't projected on, so their neighbours' counts and shares take in part of that weight.", "The empty d shell of Ca is projected on for the shares, and not for the counts.", "The d shell of Ca is wide enough to take in part of the neighbours' states, so its weight at the Fermi level can be too high.", "These states are calculated without spin–orbit coupling, which would split Ir 5d."], "structure": {"cell": {"a": 4.259, "c": 9.927}, "sites": [["Ca", "2g", 0, 0.5, 0.2444], ["Ru", "1a", 0, 0, 0], ["Ir", "1b", 0.5, 0.5, 0], ["Ir", "2g", 0, 0.5, 0.6275], ["Ge", "1c", 0.5, 0.5, 0.5], ["Ge", "1d", 0, 0, 0.5], ["Ge", "2g", 0, 0.5, 0.8767]], "relaxed_in": "r²SCAN", "starting_structure": "a calculated one from the Alexandria database"}, "values": {"filled_shells": {"Ru 4d": {"electrons_per_atom": 7.6, "centre_eV": -2.05, "lower_mark_eV": -4.7, "upper_mark_eV": -0.6}, "Ir 5d": {"electrons_per_atom": 8.2, "centre_eV": -2.97, "lower_mark_eV": -5.3, "upper_mark_eV": -1.2}, "Ge 4s": {"electrons_per_atom": 1.4, "centre_eV": -9.41, "lower_mark_eV": -11.1, "upper_mark_eV": -4.4}, "Ge 4p": {"electrons_per_atom": 2.9, "centre_eV": -3.94, "lower_mark_eV": -6.5, "upper_mark_eV": -1.0}}, "states_at_the_fermi_level_per_eV_per_atom": 0.42, "mean_states_per_eV_per_atom_in_ranges_from_the_fermi_level": {"−1.5 to 0 eV": 0.61, "−0.3 to 0 eV": 0.44, "0 to 0.3 eV": 0.4, "0 to 1.5 eV": 0.38}, "shares_at_the_fermi_level_percent": {"Ir 5d": 31, "Ge 4p": 30, "Ru 4d": 13, "Ca 3d": 12, "Ge 4s": 5, "the rest": 9}, "states_at_the_fermi_level_per_eV_per_atom_of_its_element": {"Ca 3d": 0.25, "Ru 4d": 0.56, "Ir 5d": 0.43, "Ge 4s": 0.05, "Ge 4p": 0.32}}, "ground_state": {"method": "r²SCAN", "program": "our DFT code", "energy_above_hull_meV_per_atom": 52, "magnetic_order": "none"}, "notes_on_the_results": {"notes": ["Within 1.5 eV of the Fermi level the density of states, per eV and atom and averaged over about 0.1 eV, is highest (0.88) at the lower end of that range. Within 1.5 eV of the Fermi level it is lowest (0.28) at +1.10 eV."]}, "run_times": {"this_property": ["Our DFT code, r²SCAN single point with density of states, 2 runs (10 atoms, 256 k-points, 1,792-point k-mesh for the density of states): 31 to 33 s each on 16 vCPUs (AMD EPYC).", "Of these, the runs added for the analysis of the shells (methods run: r²SCAN) used 8.3 vCPU-minutes.", "Of these, the runs added for the analysis of the Fermi level (methods run: r²SCAN) used 8.8 vCPU-minutes.", "A calculation may also rest on runs that weren't added for it."]}}